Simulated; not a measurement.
{"formula": "C9H4ClNO4", "space_group": "P2_1/c", "property": "orbital make-up of the electronic states", "method": {"name": "r²SCAN+rVV10, with Löwdin's projections of the states", "program": "our DFT code", "known_error": "In our tests on 61 crystals, our DFT code and VASP agreed within 0.05 eV on a centre and 1 point on a share nine times in ten, but another choice of orbitals often changes a share by 10 to 60% of itself, and typically moves a centre by 0.1 eV, or by 0.3 for an early metal's d and 0.7 for a metal's p."}, "notes": ["Our DFT code projects the states on free atoms' orbitals, made orthogonal by Löwdin's method, and our own script averages over energy, so counts and shares are approximate.", "A shell's centre is the mean energy of the middle 80% of its filled states, over all its element's atoms, and its marks are the means around their 10% and 90% points. Its count includes its share of the bonds, so a formally empty shell has one too.", "What a shell has below the lowest energy that is counted, as in the 2s bands of N, O and F, is left out, so its count can be short.", "Energies are from the valence-band top, and states are counted down to −12 eV. A shell may have gaps between its marks, so its centre is a mean and needn't be a level. Weight in a distant band can pull a mark far out, and the centre too.", "The shares of the highest filled and the lowest empty state are means over any states that are degenerate with them. Those within 0.3 eV can differ, since a flatter band nearby can outweigh that state.", "The rest of the states lies in shells that aren't named, such as most elements' outer s, or in no orbital, as between the atoms.", "The remaining notes are on the crystal's structure and ground state.", "In a crystal of molecules, the gap in r²SCAN+rVV10 was typically 35 to 45% narrower than by G₀W₀ in our tests."], "values": {"filled_shells": {"C 2p": {"electrons_per_atom": 2.6, "centre_eV": -5.02, "lower_mark_eV": -10.0, "upper_mark_eV": -0.8}, "H 1s": {"electrons_per_atom": 0.7, "centre_eV": -5.43, "lower_mark_eV": -9.6, "upper_mark_eV": -2.9}, "O 2p": {"electrons_per_atom": 4.3, "centre_eV": -4.03, "lower_mark_eV": -8.6, "upper_mark_eV": -1.3}, "N 2p": {"electrons_per_atom": 1.8, "centre_eV": -8.1, "lower_mark_eV": -9.4, "upper_mark_eV": -6.9}, "Cl 3p": {"electrons_per_atom": 5.0, "centre_eV": -3.47, "lower_mark_eV": -6.8, "upper_mark_eV": -1.8}}, "shares_within_0.3_eV_of_the_valence_band_top_percent": {"C 2p": 75, "O 2p": 23, "Cl 3p": 1, "the rest": 1}, "shares_within_0.3_eV_of_the_conduction_band_bottom_percent": {"O 2p": 42, "C 2p": 29, "N 2p": 24, "Cl 3p": 2, "the rest": 3}, "shares_of_the_highest_filled_state_percent": {"C 2p": 72, "O 2p": 27, "the rest": 1}, "shares_of_the_lowest_empty_state_percent": {"O 2p": 38, "C 2p": 36, "N 2p": 20, "Cl 3p": 2, "the rest": 4}}, "structure": {"cell": {"a": 8.423, "b": 13.255, "c": 8.255, "beta": 113.17}, "sites": [["C", "4e", 0.009, 0.0627, 0.2124], ["C", "4e", 0.0637, 0.6176, 0.8942], ["C", "4e", 0.0842, 0.1066, 0.7583], ["C", "4e", 0.1096, 0.0165, 0.8494], ["C", "4e", 0.1534, 0.052, 0.3664], ["C", "4e", 0.1843, 0.5393, 0.9599], ["C", "4e", 0.2324, 0.7334, 0.1201], ["C", "4e", 0.3348, 0.5597, 0.1149], ["C", "4e", 0.3567, 0.6531, 0.1893], ["H", "4e", 0.0117, 0.6317, 0.3628], ["H", "4e", 0.174, 0.169, 0.8048], ["H", "4e", 0.2215, 0.0073, 0.9717], ["H", "4e", 0.2461, 0.1128, 0.4144], ["O", "4e", 0.0875, 0.7091, 0.9755], ["O", "4e", 0.2464, 0.6814, 0.6762], ["O", "4e", 0.3495, 0.1723, 0.1646], ["O", "4e", 0.486, 0.7093, 0.4737], ["N", "4e", 0.4903, 0.1798, 0.1555], ["Cl", "4e", 0.4817, 0.0342, 0.7053]], "relaxed_in": "r²SCAN+rVV10", "starting_structure": "a measured one from the Crystallography Open Database"}, "ground_state": {"method": "r²SCAN+rVV10", "program": "our DFT code", "energy_above_hull_meV_per_atom": 467, "magnetic_order": "none"}, "notes_on_the_results": {"notes": ["The remaining notes are on the crystal's structure and ground state.", "Its volume ends 7% smaller than in the measured structure from which it began. The calculation leaves out thermal and zero-point expansion."]}, "run_times": {"this_property": ["Our DFT code, r²SCAN+rVV10 single point with density of states (76 atoms, 48 k-points, 280-point k-mesh for the density of states): 7.2 min on 16 vCPUs (Intel Xeon)."]}}